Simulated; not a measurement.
{"material": "amorphous SiO₂/largely crystalline HfO₂ with an oxide layer of 50% Sc and 50% Zr", "family": "dipole layers between amorphous silica and largely crystalline hafnia", "design": {"dopant": "Sc", "codopant": "Zr", "share": 50}, "added_cations_1e14_per_cm2": {"Sc": 3.63, "Zr": 3.63}, "method": "Learned potentials made this structure. NEP89 quenched the two films, and PET-MAD relaxed them, and then, with every mass set to 25 u, melted the middle of the stack at 5000 K, held it at 3200 K for 4.5 ps, cooled it to 1400 K in 9 ps and then to 100 K, and relaxed it. r²SCAN at 500 eV (PAW, Γ point, dipole correction) then relaxed it for up to 12 steps, towards 0.12 eV/Å. Atoms tagged 0 stayed where the potentials put them, and those tagged 2 moved as one body. The undoped stacks' and crystalline oxides' values were calculated beforehand in the DFT code, with the same PAW files. A threshold shift is the vacuum step of a blank, which is the same stack with a layer of HfO₂, less this stack's.", "check_against_measurements": "This method missed its check: for six elements, differences between mean shifts were 0.32 V off, where 0.25 was allowed and predicting no change gives 0.44. That supports a large change's direction, and not its size. The other quantities are unchecked. Measured with Sc alone, in other stacks: −0.05 V for a whole film of its oxide, with fixed charge taken out (Adachi et al., ECS Transactions 11(4), 157, 2007). No measured shift was compared for Zr.", "limits": "There is no silicon channel, gate metal or fixed charge, and the layer was put at the interface by hand. The potentials have no explicit long-range electrostatics. PET-MAD's energies favour large dipoles more than r²SCAN's do, so it probably exaggerates differences between layers. The slab's free faces can set its gap. The melt's height is fixed by an assumed volume for each oxide, which the added thickness mostly repeats.", "note": "This is one small glass. Its step scatters from glass to glass by 0.6 to 1.2 V, depending on the layer, so only the mean of many is a prediction. A state's shares are as the DFT code divides it among the atoms, and another division would give other shares.", "zero_of_the_shifts": "The blank only adds HfO₂ to HfO₂, which should shift nothing, yet its vacuum step lies 0.26 ± 0.05 V from that of the stack with no layer, for an unknown cause. So the zero of these shifts is unsure by about that much, and those from the blank were mostly more negative than the measured ones. This layer's mean shift is negative from the blank and positive from the stack with no layer, so the calculation doesn't show which way it moves a threshold.", "threshold_shift_of_all_cells_V": {"mean": -0.01, "standard_error": 0.059, "cells": 127, "mean_from_the_stack_with_no_layer": 0.251}, "r2SCAN": {"vacuum_step_hafnia_less_silica_eV": -1.633, "slab_gap_eV": 4.087, "highest_filled_state_shares": {"O": 0.95, "Si": 0.0, "Hf": 0.04, "Sc": 0.0, "Zr": 0.01}, "lowest_empty_state_shares": {"O": 0.4, "Si": 0.0, "Hf": 0.58, "Sc": 0.02, "Zr": 0.01}, "threshold_shift_V": -0.291, "largest_force_left_eV_per_angstrom": 0.054, "dopants": {"Sc": {"effective_coordination_number": 5.1, "oxygen_bond_angstrom": 2.088, "share_of_its_oxygens_on_Si": 0.45, "share_of_its_oxygens_on_Hf": 0.5}, "Zr": {"effective_coordination_number": 4.89, "oxygen_bond_angstrom": 2.051, "share_of_its_oxygens_on_Si": 0.45, "share_of_its_oxygens_on_Hf": 0.55}}, "Si_O_Si_bridges": 42, "oxygens_on_one_Si": 13, "O_O_bonds": 0}, "structure_from_the_learned_potentials": {"cell_angstrom": [10.5, 10.5, 29.0], "elements": "O O O O O Si O Si O O O O Si O Si O Si O Si O O O O Si O Si Si Si O Si O O O Si O Si Si O Si Si O O Si O O Si O Si O O O O O O O Si Si O O O O Si O O O O O O Si O O Si O O O O Hf O Hf Hf Hf Hf O O O O O O O Hf O O O O O O Hf O Hf Hf O O O O O O Hf O O O O Hf O Hf O O O Hf O Hf O O O O Hf O O O O O Hf Hf Hf O O Hf Hf O O Hf O Hf Hf Hf Sc O O Sc Sc Zr O O O O O O O O O O Sc Zr O O Zr Zr", "tags": "1110100010101001100111111110100100011111110100100011001110100000010000101121112222212122212111212212111121221121212122222211221222121111121121121111111111111111111111", "positions_angstrom": [[3.3, 1.873, 10.096], [2.32, 7.608, 9.877], [3.049, 5.743, 11.668], [7.817, 4.798, 8.048], [0.797, 2.846, 9.821], [1.522, 1.25, 6.297], [5.402, 3.393, 7.791], [4.64, 0.647, 6.428], [6.29, 0.233, 12.985], [2.52, 8.545, 5.477], [4.378, 4.584, 9.857], [1.077, 5.396, 6.778], [4.249, 0.69, 9.477], [9.558, 6.74, 8.009], [8.636, 4.002, 6.891], [9.443, 1.017, 9.351], [1.975, 6.966, 11.32], [3.071, 0.876, 6.183], [10.462, 2.067, 8.65], [4.157, 9.496, 12.34], [2.146, 7.974, 12.547], [7.835, 7.166, 9.636], [1.342, 4.942, 14.64], [9.557, 5.604, 11.742], [9.31, 4.442, 12.777], [3.399, 8.527, 13.424], [3.499, 2.608, 15.79], [1.106, 8.886, 6.194], [8.569, 6.958, 12.084], [4.436, 5.568, 5.796], [0.708, 10.421, 5.734], [1.943, 2.773, 12.203], [4.964, 9.688, 5.794], [10.241, 6.297, 6.589], [1.336, 2.779, 5.691], [5.626, 9.934, 11.815], [4.612, 5.19, 11.351], [9.131, 1.285, 12.012], [5.553, 3.943, 14.195], [9.774, 0.402, 10.853], [4.563, 7.444, 13.788], [9.224, 5.057, 10.234], [2.011, 4.146, 6.324], [2.717, 9.06, 14.779], [1.316, 8.785, 7.821], [4.153, 4.334, 8.275], [5.828, 6.161, 11.586], [5.995, 3.208, 6.266], [0.04, 7.7, 5.811], [4.352, 5.691, 7.416], [0.559, 6.226, 11.542], [7.337, 5.368, 18.015], [7.597, 3.036, 6.161], [9.241, 5.176, 5.922], [3.122, 10.045, 9.509], [1.779, 1.978, 10.815], [8.109, 8.098, 10.932], [9.753, 3.099, 7.632], [6.682, 8.65, 11.588], [5.626, 4.54, 5.402], [3.855, 8.33, 7.716], [4.02, 8.399, 6.086], [4.667, 7.1, 5.35], [5.421, 1.825, 5.662], [1.115, 1.322, 7.842], [5.467, 0.286, 10.46], [2.792, 3.655, 7.677], [5.012, 0.698, 8.012], [2.661, 8.774, 8.738], [3.067, 4.83, 5.282], [4.641, 4.182, 12.667], [8.626, 5.834, 8.977], [9.328, 5.632, 16.406], [5.759, 5.639, 20.105], [2.27, 2.034, 23.717], [7.091, 0.784, 19.306], [3.874, 9.447, 19.394], [5.779, 8.66, 19.678], [7.519, 8.432, 23.29], [2.268, 5.845, 22.195], [0.519, 8.433, 23.293], [0.52, 3.181, 23.292], [7.52, 6.958, 21.902], [9.452, 0.235, 20.101], [0.518, 9.683, 21.708], [2.112, 0.337, 20.04], [0.52, 1.71, 21.902], [5.77, 7.287, 23.716], [0.52, 4.433, 21.71], [9.114, 6.642, 18.132], [9.267, 9.726, 23.663], [8.577, 10.177, 17.661], [2.247, 5.543, 20.114], [2.871, 10.2, 17.525], [9.268, 2.034, 23.716], [9.222, 2.982, 19.97], [4.02, 8.431, 23.293], [7.518, 1.709, 21.902], [5.873, 1.632, 17.943], [5.768, 5.845, 22.194], [9.278, 5.511, 19.849], [0.511, 0.264, 17.949], [9.274, 3.268, 15.35], [2.206, 8.221, 19.859], [2.269, 7.285, 23.718], [3.966, 2.55, 17.378], [5.768, 0.596, 22.192], [9.269, 7.285, 23.718], [7.772, 2.809, 17.797], [9.447, 8.178, 19.574], [4.017, 4.431, 21.711], [0.562, 9.407, 19.559], [7.518, 9.682, 21.706], [2.373, 6.721, 18.46], [4.017, 9.681, 21.709], [2.359, 3.047, 19.642], [2.266, 9.726, 23.666], [2.268, 0.596, 22.193], [0.519, 6.96, 21.903], [9.269, 0.597, 22.191], [5.769, 2.036, 23.717], [5.768, 4.477, 23.668], [8.163, 0.924, 14.748], [10.193, 9.492, 15.412], [7.519, 3.181, 23.293], [4.019, 1.709, 21.903], [6.252, 0.264, 16.478], [4.019, 6.958, 21.906], [7.517, 4.432, 21.709], [2.266, 4.476, 23.669], [7.523, 4.099, 19.603], [9.269, 5.846, 22.193], [7.697, 9.366, 19.419], [0.936, 0.545, 10.98], [3.933, 3.938, 14.881], [2.239, 1.492, 18.27], [4.052, 4.202, 19.621], [9.268, 4.475, 23.666], [7.344, 8.28, 14.682], [9.228, 1.461, 18.495], [5.769, 9.727, 23.666], [0.523, 4.091, 19.616], [8.269, 9.737, 15.723], [4.019, 3.181, 23.294], [2.528, 4.289, 13.242], [3.991, 7.9, 18.017], [0.33, 2.742, 18.049], [7.729, 4.273, 16.224], [8.699, 2.58, 13.404], [0.389, 4.176, 16.109], [4.055, 1.384, 14.919], [9.173, 9.333, 10.823], [3.976, 5.429, 18.095], [5.742, 3.143, 19.47], [4.475, 0.809, 19.13], [6.422, 5.306, 14.557], [6.63, 2.899, 13.453], [6.057, 3.091, 15.757], [0.868, 7.956, 17.609], [0.842, 5.303, 17.972], [5.714, 6.895, 18.488], [6.458, 7.041, 13.442], [1.899, 2.543, 16.066], [7.509, 7.853, 17.911], [1.438, 9.391, 16.268], [6.077, 1.184, 14.671]]}, "structure_after_r2SCAN": {"cell_angstrom": [10.5, 10.5, 29.0], "elements": "O O O O O Si O Si O O O O Si O Si O Si O Si O O O O Si O Si Si Si O Si O O O Si O Si Si O Si Si O O Si O O Si O Si O O O O O O O Si Si O O O O Si O O O O O O Si O O Si O O O O Hf O Hf Hf Hf Hf O O O O O O O Hf O O O O O O Hf O Hf Hf O O O O O O Hf O O O O Hf O Hf O O O Hf O Hf O O O O Hf O O O O O Hf Hf Hf O O Hf Hf O O Hf O Hf Hf Hf Sc O O Sc Sc Zr O O O O O O O O O O Sc Zr O O Zr Zr", "tags": "1110100010101001100111111110100100011111110100100011001110100000010000101121112222212122212111212212111121221121212122222211221222121111121121121111111111111111111111", "positions_angstrom": [[3.31, 1.895, 10.054], [2.362, 7.613, 9.883], [3.12, 5.733, 11.643], [7.817, 4.798, 8.048], [0.791, 2.843, 9.826], [1.522, 1.25, 6.297], [5.402, 3.393, 7.791], [4.64, 0.647, 6.428], [6.272, 0.146, 12.985], [2.52, 8.545, 5.477], [4.41, 4.586, 9.838], [1.077, 5.396, 6.778], [4.262, 0.704, 9.464], [9.558, 6.74, 8.009], [8.636, 4.002, 6.891], [9.452, 1.0, 9.323], [2.032, 6.955, 11.318], [3.071, 0.876, 6.183], [10.462, 2.067, 8.65], [4.197, 9.419, 12.13], [2.202, 7.929, 12.574], [7.834, 7.164, 9.606], [1.551, 5.046, 14.447], [9.616, 5.626, 11.71], [9.401, 4.479, 12.762], [3.491, 8.564, 13.331], [3.733, 2.771, 15.649], [1.106, 8.886, 6.194], [8.627, 6.982, 12.034], [4.436, 5.568, 5.796], [0.708, 10.421, 5.734], [1.986, 2.727, 12.183], [4.964, 9.688, 5.794], [10.241, 6.297, 6.589], [1.336, 2.779, 5.691], [5.671, 9.936, 11.727], [4.695, 5.231, 11.292], [9.199, 1.255, 11.962], [5.763, 3.998, 14.074], [9.832, 0.373, 10.802], [4.66, 7.523, 13.78], [9.233, 5.06, 10.227], [2.011, 4.146, 6.324], [2.878, 9.296, 14.623], [1.316, 8.785, 7.821], [4.153, 4.334, 8.275], [5.855, 6.262, 11.505], [5.995, 3.208, 6.266], [0.04, 7.7, 5.811], [4.352, 5.691, 7.416], [0.604, 6.242, 11.475], [7.651, 5.679, 17.785], [7.597, 3.036, 6.161], [9.241, 5.176, 5.922], [3.149, 10.047, 9.497], [1.801, 1.965, 10.782], [8.173, 8.107, 10.868], [9.753, 3.099, 7.632], [6.764, 8.692, 11.502], [5.626, 4.54, 5.402], [3.855, 8.33, 7.716], [4.02, 8.399, 6.086], [4.667, 7.1, 5.35], [5.421, 1.825, 5.662], [1.115, 1.322, 7.842], [5.515, 0.363, 10.431], [2.792, 3.655, 7.677], [5.012, 0.698, 8.012], [2.661, 8.774, 8.738], [3.067, 4.83, 5.282], [4.816, 4.18, 12.556], [8.626, 5.834, 8.977], [9.61, 5.802, 16.178], [6.089, 5.934, 19.865], [2.604, 2.322, 23.489], [7.409, 1.078, 19.152], [4.199, 9.703, 19.147], [6.132, 8.911, 19.397], [7.854, 8.72, 23.062], [2.602, 6.134, 21.967], [0.854, 8.721, 23.065], [0.854, 3.47, 23.064], [7.854, 7.247, 21.674], [9.783, 0.515, 19.887], [0.853, 9.972, 21.48], [2.415, 0.6, 19.837], [0.854, 1.999, 21.675], [6.105, 7.575, 23.488], [0.854, 4.722, 21.482], [9.481, 6.912, 17.867], [9.602, 10.014, 23.436], [8.856, 10.517, 17.48], [2.58, 5.83, 19.881], [3.144, 10.429, 17.369], [9.603, 2.322, 23.488], [9.534, 3.286, 19.775], [4.354, 8.72, 23.066], [7.853, 1.997, 21.674], [6.174, 1.904, 17.779], [6.103, 6.134, 21.966], [9.606, 5.809, 19.606], [0.791, 0.521, 17.726], [9.509, 3.351, 15.27], [2.533, 8.483, 19.618], [2.603, 7.573, 23.491], [4.222, 2.744, 17.218], [6.102, 0.884, 21.964], [9.603, 7.573, 23.49], [8.055, 3.104, 17.638], [9.747, 8.457, 19.339], [4.351, 4.72, 21.483], [0.874, 9.665, 19.363], [7.853, 9.971, 21.479], [2.7, 6.983, 18.22], [4.352, 9.97, 21.481], [2.667, 3.326, 19.444], [2.601, 10.015, 23.439], [2.603, 0.885, 21.965], [0.854, 7.248, 21.675], [9.604, 0.885, 21.963], [6.103, 2.324, 23.489], [6.103, 4.766, 23.441], [8.326, 0.944, 14.632], [10.334, 9.53, 15.301], [7.853, 3.469, 23.065], [4.354, 1.998, 21.676], [6.429, 0.402, 16.424], [4.353, 7.246, 21.678], [7.851, 4.721, 21.481], [2.6, 4.765, 23.442], [7.827, 4.409, 19.385], [9.604, 6.134, 21.966], [8.02, 9.659, 19.192], [0.987, 0.517, 10.919], [4.177, 4.115, 14.796], [2.522, 1.742, 18.107], [4.359, 4.48, 19.405], [9.603, 4.763, 23.438], [7.475, 8.33, 14.578], [9.519, 1.76, 18.302], [6.104, 10.015, 23.438], [0.835, 4.377, 19.41], [8.428, 9.765, 15.664], [4.354, 3.469, 23.066], [2.715, 4.238, 13.149], [4.322, 8.144, 17.78], [0.644, 3.008, 17.871], [7.979, 4.485, 16.03], [8.879, 2.583, 13.345], [0.618, 4.334, 15.952], [4.259, 1.573, 14.735], [9.264, 9.304, 10.757], [4.289, 5.668, 17.854], [6.047, 3.435, 19.27], [4.805, 1.064, 18.984], [6.642, 5.366, 14.385], [6.801, 2.91, 13.341], [6.311, 3.192, 15.659], [1.14, 8.194, 17.415], [1.138, 5.57, 17.747], [6.056, 7.168, 18.21], [6.552, 7.139, 13.348], [2.137, 2.684, 15.891], [7.901, 8.183, 17.542], [1.613, 9.681, 16.101], [6.262, 1.233, 14.583]]}, "run_times": ["melt and quench of 2 cells with the learned potential PET-MAD, 64 runs (166 atoms): 2,042 to 5,586 s each on 4 vCPUs (AMD EPYC, Intel Xeon).", "r²SCAN relaxation, 128 runs (166 atoms): 121 to 901 s each on 16 vCPUs (AMD EPYC, Intel Xeon).", "HSE06 single point, 4 runs (166 atoms): 577 to 1,641 s each on 16 vCPUs (AMD EPYC, Intel Xeon)."]}